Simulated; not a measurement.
{"formula": "Rb2U2S5", "space_group": "Cmce", "property": "magnetic ground state among collinear orders", "method": {"name": "r²SCAN+rVV10", "program": "dft", "known_error": "On compounds of Ce, Yb and the actinides in our tests, it told rightly whether a magnet has a net moment or is an antiferromagnet in 29 of 41, and gave moments to 30 of 43 that have no magnetic order. Its competing phases and elements may have used any of our builds. Put on one zero, their energies agreed within 0.13 meV per atom in nine of ten, but about one magnetic run in fifty ended in another state."}, "notes": ["The moments are spins alone, and a site's is that within a sphere whose radius is about 0.4 of its atom's shortest bond.", "A label such as S1 counts that element's sites, in the structure's order.", "The values with spin–orbit coupling rest on a further run, with no atom moved and the spins started along c. All the others leave it out. A small change in an actinide's spin doesn't show that the coupling matters little.", "A partly filled 5f shell has several states in r²SCAN, and a calculation can end in one that is up to 0.1 eV per atom above the lowest, with another gap and another ranking of the magnetic orders.", "The moments on uranium are the spins alone, without the orbital moment, which opposes the spin and is usually as large or larger. The real moments on uranium, and their order, may be quite different, or they may vanish.", "The fillings of the 5f orbitals in these states weren't compared, so some of the difference between them may not be a coupling of the spins.", "r²SCAN puts the filled 5f levels of uranium too high and the empty ones too low, so the real gap may be much wider than r²SCAN's.", "With spin–orbit coupling a gap in r²SCAN+rVV10 is usually too narrow, so it needn't be nearer the real one than the gap without."], "caution": "Some of these results are doubtful; see the notes after them.", "structure": {"cell": {"a": 15.843, "b": 7.669, "c": 7.678}, "sites": [["Rb", "8d", 0.2076, 0, 0], ["U", "8f", 0, 0.1637, 0.3366], ["S", "4a", 0, 0, 0], ["S", "16g", 0.1079, 0.1441, 0.644]], "relaxed_in": "r²SCAN+rVV10", "starting_structure": "a calculated one from the Alexandria database"}, "values": {"magnetic_order": "antiferromagnetic", "kind_of_order_is_decided_in_this_method": true, "net_moment_μB_per_formula_unit": 0.0, "site_moments_μB": {"U": [1.86, -1.86], "S1": [0.03, -0.03, 0.0]}, "with_spin_orbit": {"sizes_of_spin_moments_μB": {"U": 1.73}}, "without_it_on_the_same_k_points": {"sizes_of_spin_moments_μB": {"U": 1.86}}, "list_of_orders": [{"order": "parallel spins", "energy_meV_per_magnetic_atom": 0}, {"order": "spins opposed in none of the U–U pairs at 3.56 Å, none at 3.97 Å, none at 5.56 Å, none at 5.86 Å and all at 8.08 Å", "energy_meV_per_magnetic_atom": 0.1}, {"order": "the ground state's order (spins opposed in all of the U–U pairs at 3.56 Å, half at 3.97 Å, none at 5.56 Å, none at 5.86 Å and half at 8.08 Å)", "energy_meV_per_magnetic_atom": 4.8}, {"order": "spins opposed in half of the U–U pairs at 3.56 Å, 3/4 at 3.97 Å, half at 5.56 Å, half at 5.86 Å and 3/4 at 8.08 Å", "energy_meV_per_magnetic_atom": 27}, {"order": "spins opposed in none of the U–U pairs at 3.56 Å, half at 3.97 Å, all at 5.56 Å, all at 5.86 Å and half at 8.08 Å", "energy_meV_per_magnetic_atom": 34}]}, "ground_state": {"method": "r²SCAN+rVV10", "program": "dft", "energy_above_hull_meV_per_atom": 0}, "notes_on_the_results": {"notes": ["By their coarse meshes of k-points, the list's energies can be several meV off.", "Spins are opposed in all of the U–U pairs at 3.55 Å and in half at 4.06 Å. The pairs that S bridges at over 140° are U–S–U at 5.74 Å (180°), all parallel.", "This is the lowest state found from 13 collinear starts. The list's distances and energies, per U, are from rougher runs with fewer k-points, on the structure relaxed from parallel spins. With the two compared states relaxed and with the full k-points, this state lies 21 meV per U below parallel spins. The list leaves out further states, from +28 up. In the list, the states at 0 and +0.1 are metals.", "This order ends lower than in the list, after a relaxation that strains the crystal by up to 1.2% and shifts atoms by up to 0.09 Å.", "The ground state's band edges weren't searched for again with spin–orbit coupling, so its gap with that may be too wide."]}}